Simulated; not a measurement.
{"formula": "IrPt2Al3", "space_group": "P4/mmm", "property": "optical response and colour of a metal", "method": {"name": "r²SCAN", "program": "dft", "known_error": "In our tests on 21 metals, its reflectance near 633 nm missed the measured one by 4 percentage points in the median, but by 19 to 28 in copper, TiN and AuAl₂, and in an earlier test by 38 in VN."}, "notes": ["The spectrum is that of independent particles, without local fields or spin–orbit coupling. The free electrons' damping isn't calculated, but taken as 0.1 eV. The transitions between bands are smeared by 0.1 eV, and their lifetimes, which would smooth peaks and dips, are left out.", "A reflectance is a flat surface's at normal incidence, and the colour is that of its mirror reflection in daylight. They and ε are means over polarisations. The film is free-standing and has that mean ε, and the sunlight is AM1.5G. The sphere is far smaller than the wavelength, and a value for a range is a mean over photon energy.", "The lowest plasmon is taken as the first energy at which ε₁ rises through zero with an ε₂ under 2, or under 5 if that zero is sharp. The strongest peak of energy loss can lie far higher. Over 8 eV ε₁ often grazes zero, so the plasmon can be many eV wide, and another zero could have counted. Its energy hasn't been tested against measurement."], "values": {"unscreened_plasma_energy_of_free_electrons_eV": 6.07, "least_unscreened_plasma_energy_over_polarisations_eV": 5.07, "polarisation_of_plasmon_and_onset": "along c", "lowest_plasmon_eV": 20.57, "interband_onset_eV": null, "reflectance_percent": {"450 nm": 45, "550 nm": 44, "633 nm": 49, "650 nm": 51}, "permittivity_at_633_nm": {"ε1": -3.9, "ε2": 9.1}, "interband_ε2": {"0.5 eV": 57, "0.75 eV": 23, "1 eV": 20, "1.25 eV": 17, "1.5 eV": 11, "2 eV": 8.6, "3 eV": 9.9, "5 eV": 6.5}, "plasmonic_quality_−ε1/ε2_at_633_nm": 0.42, "colour_CIELAB": {"L*": 73, "a*": 2, "b*": 0, "C*": 2}, "sunlight_absorbed_by_an_opaque_piece_percent": 38, "daylight_through_a_10_nm_film_percent": 40, "width_of_hyperbolic_range_eV": 0.0, "absorption_of_a_small_sphere_in_water_um2_per_um3": {"400 to 700 nm": 19, "700 to 1350 nm": 7.5}, "mean_interband_ε2_from_800_to_2500_nm": 21}, "structure": {"cell": {"a": 2.902, "c": 10.049}, "sites": [["Ir", "1a", 0, 0, 0], ["Pt", "2g", 0, 0, 0.3303], ["Al", "1d", 0.5, 0.5, 0.5], ["Al", "2h", 0.5, 0.5, 0.1583]], "relaxed_in": "r²SCAN", "starting_structure": "a calculated one from the Alexandria database"}, "ground_state": {"method": "r²SCAN", "program": "dft", "energy_above_hull_meV_per_atom": 87, "magnetic_order": "none"}, "notes_on_the_results": {"notes": ["The free electrons' plasma energy is 6.07 eV (5.1 across c and 7.7 along c). The plasmon is given for light polarised along c, where the crystal conducts best. That polarisation's ε₁ first rises through zero at 4.28 eV, but with an ε₂ of 4.7 that is too damped to count as a plasmon. With such a loss a zero counts only if its width is under a fifth of its energy, and this one's width is 2.18 eV. The lowest zero that is sharp, or has little loss, is the plasmon at 20.57 eV.", "Up to 8 eV, the mean ε₂ of the transitions between bands has local peaks of 11 at 2.6 eV and 8.1 at 6.7 eV. For light polarised along c, the ε₂ of the transitions between bands is already over 1 at 0.3 eV, the lowest energy that is looked at, so no onset is given. A clear window, in which it stays under 1 just above the plasmon, is looked for only where the plasmon lies under 5 eV.", "At 633 nm, by axis, ε is 0.75 + 8.3i across c and −13 + 11i along c. Depending on the polarisation, it reflects 37% across c and 73% along c, a contrast of 36 points.", "The absorption of a small sphere of it in water has no strong, clear peak between 0.5 and 5 eV, but rises to 47 μm² per μm³ by 5 eV. The sphere's plasmon needs ε₁ near −3.5 and a small ε₂.", "From 1.92 eV to 4.27 eV, ε₁ is negative for one polarisation and positive for another. But to count as hyperbolic it has to be larger in size than ε₂ in both, and no such range is 0.05 eV wide. Within that stretch it comes nearest at 2.44 eV, where ε is 5.2 + 9.9i across c and −7.3 + 11i along c."]}, "run_times": {"this_property": ["r²SCAN single point with independent-particle optics (6 atoms, 726 k-points, 363-point k-mesh for the optics, 74 bands, k·p interpolation between the k-points): 41 s on 4 vCPUs (AMD EPYC)."]}}